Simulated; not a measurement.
{"formula": "C24H30Cd2N2O10", "space_group": "P-1", "property": "band gap", "method": {"name": "HSE06, without phonons or spin–orbit coupling, but for the values that name the coupling", "program": "dft", "known_error": "In our tests on crystals other than halides to which it gave 4 to 6 eV, HSE06 missed 14 measured band gaps by 0.4 eV on average, nearly always too narrow, and 28 edges of absorption by as much, either way."}, "notes": ["Coordinates of k are in the reciprocal axes of the conventional cell."], "caution": "The crystal's structure or ground state is in some doubt; see the notes after the results.", "values": {"band_gap_eV": 5.34, "gap_type": "direct", "valence_top_at": "zone-boundary point k = (0.5, 0, −0.5)", "conduction_bottom_at": "zone-boundary point k = (0.5, 0, −0.5)", "least_direct_gap_eV": 5.34, "band_gap_with_spin_orbit_eV": 5.33}, "structure": {"cell": {"a": 5.774, "b": 9.595, "c": 12.043, "alpha": 106.26, "beta": 108.92, "gamma": 91.7}, "sites": [["N", "2i", 0.0165, -0.0025, 0.3815], ["H", "2i", 0.0417, 0.3745, 0.3085], ["H", "2i", 0.0968, 0.7939, 0.5793], ["H", "2i", 0.038, 0.3758, 0.9437], ["H", "2i", 0.1615, 0.0502, 0.6717], ["H", "2i", 0.1374, 0.792, 0.3776], ["H", "2i", 0.1757, 0.4463, 0.1552], ["H", "2i", 0.2021, 0.8919, 0.9404], ["H", "2i", 0.1858, 0.1891, 0.5272], ["H", "2i", 0.1911, 0.5483, 0.5383], ["H", "2i", 0.3096, 0.8502, 0.8317], ["H", "2i", 0.3281, 0.9414, 0.501], ["H", "2i", 0.4516, 0.4625, 0.5797], ["H", "2i", 0.3221, 0.1911, 0.9448], ["H", "2i", 0.423, 0.6731, -0.0107], ["H", "2i", 0.53, 0.352, 0.7409], ["Cd", "2i", 0.1855, 0.0563, 0.2504], ["C", "2i", -0.0014, 0.1343, 0.4715], ["C", "2i", 0.0215, 0.4917, 0.1782], ["C", "2i", 0.0548, 0.5498, 0.7362], ["C", "2i", 0.0997, 0.4095, 0.878], ["C", "2i", 0.1364, 0.8944, 0.446], ["C", "2i", 0.2554, 0.4945, 0.7073], ["C", "2i", 0.345, 0.5422, 0.6184], ["C", "2i", 0.3024, 0.3536, 0.8512], ["C", "2i", 0.3763, 0.3965, 0.7649], ["C", "2i", 0.4143, 0.8469, 0.1421], ["C", "2i", 0.5036, 0.6907, 0.6706], ["C", "2i", 0.4461, 0.2584, 0.922], ["O", "2i", 0.1965, 0.9106, 0.8628], ["O", "2i", 0.2163, 0.8815, 0.0772], ["O", "2i", 0.4079, 0.2693, 0.4005], ["O", "2i", 0.5469, 0.7692, 0.7806], ["O", "2i", 0.5039, 0.0976, 0.7422]], "relaxed_in": "r²SCAN+rVV10", "starting_structure": "a measured one from the Crystallography Open Database"}, "ground_state": {"method": "r²SCAN+rVV10", "program": "dft", "energy_above_hull_meV_per_atom": 117, "band_gap_eV": 4.29, "magnetic_order": "none"}, "notes_on_the_results": {"notes": ["The gap with spin–orbit coupling is HSE06's, less the 0.01 eV that the coupling takes from the gap in r²SCAN on this structure.", "The remaining notes are on the crystal's structure and ground state.", "The crystal's relaxation moved far from the starting structure.", "Its volume ends 7% smaller than in the measured structure from which it began. The calculation leaves out thermal and zero-point expansion."]}, "run_times": {"this_property": ["HSE06 single point with band energies (68 atoms, 12 k-points, bands at 6 k-points): 27 s on 32 vCPUs (AMD EPYC).", "r²SCAN single point, 2 runs (68 atoms): 9 s (16 k-points) and 25 s (72 k-points) on 16 vCPUs (AMD EPYC).", "r²SCAN single point with band energies, 3 runs (68 atoms, 16 k-points): from 13 s (bands at 15 k-points) to 29 s (bands at 80 k-points) on 16 vCPUs (AMD EPYC), summing to 62 s.", "r²SCAN+SOC single point with band energies (68 atoms, 16 k-points, with a search for the band edges over many further k-points): 46 s on 16 vCPUs (AMD EPYC).", "Together these used 52 vCPU-minutes.", "Of these, the runs added for a study of the band edges with spin–orbit coupling (methods run: r²SCAN, r²SCAN+SOC) used 38 vCPU-minutes.", "A calculation may also rest on runs that weren't added for it."]}}